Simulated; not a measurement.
{"material": "amorphous SiO₂/largely crystalline HfO₂ with an oxide layer of 75% Ge and 25% Ba", "family": "dipole layers between amorphous silica and largely crystalline hafnia", "design": {"dopant": "Ba", "codopant": "Ge", "share": 75}, "added_cations_1e14_per_cm2": {"Ba": 1.81, "Ge": 5.44}, "method": "Learned potentials made this structure. NEP89 quenched the two films, and PET-MAD relaxed them, and then, with every mass set to 25 u, melted the middle of the stack at 5000 K, held it at 3200 K for 4.5 ps, cooled it to 1400 K in 9 ps and then to 100 K, and relaxed it. r²SCAN at 500 eV (PAW, Γ point, dipole correction) then relaxed it for up to 12 steps, towards 0.12 eV/Å. Atoms tagged 0 stayed where the potentials put them, and those tagged 2 moved as one body. The undoped stacks' and crystalline oxides' values were calculated beforehand in the DFT code, with the same PAW files. A threshold shift is the vacuum step of a blank, which is the same stack with a layer of HfO₂, less this stack's.", "check_against_measurements": "This method missed its check: for six elements, differences between mean shifts were 0.32 V off, where 0.25 was allowed and predicting no change gives 0.44. That supports a large change's direction, and not its size. The other quantities are unchecked. No measured shift was compared for Ba. No measured shift was compared for Ge.", "limits": "There is no silicon channel, gate metal or fixed charge, and the layer was put at the interface by hand. The potentials have no explicit long-range electrostatics. PET-MAD's energies favour large dipoles more than r²SCAN's do, so it probably exaggerates differences between layers. The slab's free faces can set its gap. The melt's height is fixed by an assumed volume for each oxide, which the added thickness mostly repeats.", "note": "This is one small glass. Its step scatters from glass to glass by 0.6 to 1.2 V, depending on the layer, so only the mean of many is a prediction. A state's shares are as the DFT code divides it among the atoms, and another division would give other shares.", "zero_of_the_shifts": "The blank only adds HfO₂ to HfO₂, which should shift nothing, yet its vacuum step lies 0.26 ± 0.05 V from that of the stack with no layer, for an unknown cause. So the zero of these shifts is unsure by about that much, and those from the blank were mostly more negative than the measured ones.", "threshold_shift_of_all_cells_V": {"mean": -0.513, "standard_error": 0.077, "cells": 126, "mean_from_the_stack_with_no_layer": -0.243}, "r2SCAN": {"vacuum_step_hafnia_less_silica_eV": -0.723, "slab_gap_eV": 3.985, "highest_filled_state_shares": {"O": 0.95, "Si": 0.01, "Hf": 0.01, "Ge": 0.03, "Ba": 0.01}, "lowest_empty_state_shares": {"O": 0.59, "Si": 0.05, "Hf": 0.07, "Ge": 0.26, "Ba": 0.03}, "threshold_shift_V": -0.899, "largest_force_left_eV_per_angstrom": 0.117, "dopants": {"Ba": {"effective_coordination_number": 7.49, "oxygen_bond_angstrom": 2.807, "share_of_its_oxygens_on_Si": 0.47, "share_of_its_oxygens_on_Hf": 0.33}, "Ge": {"effective_coordination_number": 3.97, "oxygen_bond_angstrom": 1.744, "share_of_its_oxygens_on_Si": 0.21, "share_of_its_oxygens_on_Hf": 0.47}}, "Si_O_Si_bridges": 46, "oxygens_on_one_Si": 5, "O_O_bonds": 0}, "structure_from_the_learned_potentials": {"cell_angstrom": [10.5, 10.5, 29.0], "elements": "O Si O Si O O O Si Si Si Si O O O O O O O Si O O O O O O O O Si Si O O O Si Si Si Si O O O O O Si O Si Si O O Si O O O Si Si Si O O Si O O O O O O O O O O Si Si O O Si O O O O Hf O Hf O Hf O O O O O O O Hf O O O O Hf O Hf Hf Hf Hf Hf O O O O O O O O Hf Hf O O O O O O O O Hf Hf O O Hf O Hf O O Hf O Hf O Hf O O Hf O Hf O Hf Hf O Hf O O O Ge O Ge O O O Ge Ge O O Ge O Ge O O O O Ba O Ba O", "tags": "1110001101110111100011001101110100101100111100011110000000010000010000011221121111111212211212212211222212111121112221121222222221121121221211221111111111111111111111", "positions_angstrom": [[9.51, 2.741, 12.378], [3.191, 2.188, 12.062], [6.23, 2.359, 9.78], [8.991, 2.382, 6.333], [5.299, 9.043, 7.232], [9.316, 6.219, 5.247], [4.265, 7.069, 14.757], [8.862, 1.474, 11.556], [4.609, 7.704, 7.815], [2.222, 4.932, 11.306], [6.07, 2.393, 11.41], [1.658, 10.056, 10.226], [9.418, 9.768, 7.594], [1.21, 0.363, 15.343], [7.106, 5.257, 9.612], [2.949, 6.382, 11.269], [4.464, 5.001, 9.565], [3.86, 3.095, 8.12], [1.38, 1.75, 6.692], [6.755, 5.609, 5.239], [2.961, 3.804, 12.19], [4.432, 7.806, 9.435], [10.026, 8.776, 5.246], [5.055, 3.831, 5.98], [8.878, 5.663, 12.472], [8.729, 1.599, 9.934], [8.08, 2.36, 7.687], [4.222, 7.328, 10.977], [10.073, 6.228, 11.476], [10.337, 7.785, 11.86], [10.437, 7.407, 7.445], [4.768, 1.813, 12.14], [5.292, 5.45, 5.913], [2.692, 6.386, 6.264], [2.5, 0.694, 9.416], [8.342, 5.941, 8.873], [5.617, 6.528, 11.324], [9.616, 5.862, 9.931], [0.071, 2.704, 6.605], [8.96, 0.892, 5.628], [1.991, 4.412, 9.778], [1.904, 0.013, 13.909], [0.775, 5.242, 11.925], [0.406, 9.453, 11.242], [9.948, 10.167, 6.096], [8.339, 5.241, 7.432], [8.464, 3.611, 5.414], [7.434, 1.628, 8.949], [9.655, 0.062, 11.681], [1.2, 9.668, 12.719], [6.031, 4.001, 11.636], [4.161, 2.634, 6.598], [5.199, 0.071, 7.747], [8.218, 5.172, 5.813], [0.951, 0.298, 6.094], [2.693, 2.35, 5.926], [10.4, 7.28, 5.814], [2.547, 5.174, 7.357], [3.906, 0.121, 8.725], [10.102, 8.899, 9.846], [8.208, 7.57, 8.713], [5.4, 6.366, 7.28], [3.919, 6.022, 5.23], [6.625, 0.3, 8.455], [1.715, 1.569, 8.255], [2.782, 1.804, 10.558], [4.995, 1.237, 6.621], [9.597, 8.398, 8.444], [3.162, 4.442, 8.685], [3.12, 7.67, 7.158], [1.366, 6.71, 5.412], [5.796, 5.122, 10.502], [2.681, 10.186, 18.579], [1.806, 9.725, 23.766], [1.807, 6.228, 23.77], [7.019, 5.684, 16.388], [1.693, 6.282, 18.421], [1.804, 2.725, 23.767], [6.558, 9.988, 18.504], [7.872, 4.152, 18.689], [3.76, 0.993, 19.617], [0.308, 6.198, 20.039], [8.533, 7.402, 17.744], [2.844, 4.725, 17.855], [5.143, 9.713, 20.071], [4.211, 4.478, 21.757], [2.84, 2.706, 19.667], [9.461, 4.483, 21.756], [2.957, 7.976, 23.342], [0.15, 9.698, 20.179], [0.688, 8.05, 18.151], [9.464, 7.975, 21.757], [9.896, 9.276, 16.24], [2.953, 0.976, 23.339], [6.732, 0.978, 21.953], [3.93, 4.384, 19.617], [0.371, 9.726, 22.237], [5.622, 6.227, 22.241], [4.31, 7.791, 19.531], [9.548, 7.978, 19.555], [9.458, 0.982, 21.754], [1.486, 4.478, 21.952], [9.497, 9.73, 23.705], [9.495, 2.73, 23.706], [7.776, 1.337, 18.773], [9.499, 6.227, 23.712], [2.927, 6.241, 19.996], [4.816, 4.358, 15.251], [3.79, 5.748, 16.22], [9.535, 4.586, 19.614], [6.736, 4.479, 21.951], [5.945, 8.008, 18.286], [5.406, 2.842, 20.132], [8.219, 9.524, 19.536], [4.207, 0.977, 21.756], [7.058, 6.227, 23.77], [4.248, 9.728, 23.714], [10.203, 3.953, 14.756], [6.414, 2.763, 18.317], [8.203, 0.978, 23.338], [5.346, 4.602, 18.093], [4.248, 6.225, 23.71], [8.207, 7.976, 23.341], [1.491, 7.977, 21.951], [2.954, 4.475, 23.341], [7.055, 2.729, 23.768], [6.738, 7.976, 21.952], [5.618, 2.728, 22.24], [7.057, 9.726, 23.767], [9.535, 0.833, 19.641], [9.769, 6.526, 15.26], [5.619, 9.726, 22.241], [3.413, 7.293, 17.706], [10.256, 2.742, 20.068], [0.368, 2.728, 22.237], [0.024, 4.996, 17.662], [8.205, 4.478, 23.34], [1.482, 0.977, 21.95], [1.152, 9.893, 17.218], [0.37, 6.228, 22.241], [5.184, 1.074, 18.202], [6.906, 6.114, 18.402], [4.213, 7.983, 21.759], [4.245, 2.727, 23.709], [8.201, 0.021, 14.012], [7.062, 9.682, 14.958], [7.644, 8.009, 14.977], [6.533, 4.265, 15.5], [1.848, 5.782, 15.75], [3.101, 9.584, 14.509], [2.414, 1.42, 13.234], [4.257, 8.509, 13.834], [9.051, 4.156, 13.376], [8.298, 6.312, 19.899], [0.069, 0.82, 17.935], [8.982, 7.83, 16.104], [5.482, 6.227, 20.07], [0.208, 5.232, 15.891], [4.162, 8.529, 12.046], [6.933, 10.214, 16.579], [7.475, 3.904, 14.037], [7.278, 1.477, 11.996], [9.224, 1.498, 15.737], [6.889, 2.787, 16.368], [7.682, 8.638, 12.104], [5.733, 9.455, 13.844]]}, "structure_after_r2SCAN": {"cell_angstrom": [10.5, 10.5, 29.0], "elements": "O Si O Si O O O Si Si Si Si O O O O O O O Si O O O O O O O O Si Si O O O Si Si Si Si O O O O O Si O Si Si O O Si O O O Si Si Si O O Si O O O O O O O O O O Si Si O O Si O O O O Hf O Hf O Hf O O O O O O O Hf O O O O Hf O Hf Hf Hf Hf Hf O O O O O O O O Hf Hf O O O O O O O O Hf Hf O O Hf O Hf O O Hf O Hf O Hf O O Hf O Hf O Hf Hf O Hf O O O Ge O Ge O O O Ge Ge O O Ge O Ge O O O O Ba O Ba O", "tags": "1110001101110111100011001101110100101100111100011110000000010000010000011221121111111212211212212211222212111121112221121222222221121121221211221111111111111111111111", "positions_angstrom": [[9.644, 2.707, 12.13], [3.273, 2.124, 12.035], [6.323, 2.41, 9.755], [8.991, 2.382, 6.333], [5.299, 9.043, 7.232], [9.316, 6.219, 5.247], [4.301, 6.897, 14.609], [8.944, 1.397, 11.462], [4.609, 7.704, 7.815], [2.227, 4.841, 11.296], [6.15, 2.414, 11.384], [1.674, 9.978, 10.137], [9.418, 9.768, 7.594], [1.218, 0.331, 15.207], [7.106, 5.311, 9.643], [2.911, 6.305, 11.219], [4.468, 5.011, 9.539], [3.86, 3.095, 8.12], [1.38, 1.75, 6.692], [6.755, 5.609, 5.239], [2.998, 3.733, 12.168], [4.402, 7.798, 9.423], [10.026, 8.776, 5.246], [5.055, 3.831, 5.98], [8.889, 5.596, 12.344], [8.772, 1.399, 9.844], [8.08, 2.36, 7.687], [4.148, 7.303, 10.953], [10.128, 6.168, 11.418], [10.462, 7.705, 11.796], [10.437, 7.407, 7.445], [4.851, 1.766, 12.049], [5.292, 5.45, 5.913], [2.692, 6.386, 6.264], [2.497, 0.669, 9.398], [8.342, 5.941, 8.873], [5.561, 6.544, 11.321], [9.659, 5.843, 9.864], [0.071, 2.704, 6.605], [8.96, 0.892, 5.628], [1.992, 4.34, 9.764], [1.989, -0.071, 13.848], [0.771, 5.128, 11.901], [0.471, 9.4, 11.21], [9.948, 10.167, 6.096], [8.339, 5.241, 7.432], [8.464, 3.611, 5.414], [7.464, 1.598, 8.93], [9.762, 0.02, 11.668], [1.31, 9.605, 12.641], [6.007, 4.015, 11.618], [4.161, 2.634, 6.598], [5.199, 0.071, 7.747], [8.218, 5.172, 5.813], [0.951, 0.298, 6.094], [2.693, 2.35, 5.926], [10.4, 7.28, 5.814], [2.547, 5.174, 7.357], [3.906, 0.121, 8.725], [10.064, 8.876, 9.857], [8.208, 7.57, 8.713], [5.4, 6.366, 7.28], [3.919, 6.022, 5.23], [6.625, 0.3, 8.455], [1.715, 1.569, 8.255], [2.772, 1.749, 10.559], [4.995, 1.237, 6.621], [9.597, 8.398, 8.444], [3.162, 4.442, 8.685], [3.12, 7.67, 7.158], [1.366, 6.71, 5.412], [5.776, 5.142, 10.501], [2.687, 9.95, 18.322], [1.788, 9.492, 23.46], [1.789, 5.994, 23.464], [7.102, 5.431, 16.087], [1.691, 6.076, 18.165], [1.786, 2.492, 23.461], [6.558, 9.762, 18.226], [7.842, 3.922, 18.408], [3.772, 0.768, 19.324], [0.291, 5.97, 19.75], [8.536, 7.23, 17.424], [2.805, 4.486, 17.601], [5.142, 9.485, 19.777], [4.193, 4.244, 21.451], [2.85, 2.476, 19.38], [9.443, 4.25, 21.45], [2.939, 7.743, 23.036], [0.137, 9.47, 19.875], [0.68, 7.829, 17.867], [9.446, 7.742, 21.451], [10.001, 9.033, 15.854], [2.935, 0.742, 23.033], [6.714, 0.745, 21.647], [3.926, 4.161, 19.321], [0.353, 9.492, 21.931], [5.604, 5.994, 21.935], [4.316, 7.559, 19.239], [9.544, 7.759, 19.251], [9.44, 0.749, 21.448], [1.468, 4.244, 21.646], [9.479, 9.496, 23.399], [9.477, 2.497, 23.401], [7.755, 1.123, 18.469], [9.481, 5.994, 23.406], [2.92, 6.024, 19.734], [4.853, 4.171, 14.885], [3.848, 5.468, 16.01], [9.517, 4.353, 19.318], [6.718, 4.245, 21.645], [5.942, 7.783, 17.985], [5.402, 2.636, 19.809], [8.206, 9.305, 19.262], [4.189, 0.744, 21.451], [7.04, 5.994, 23.464], [4.23, 9.495, 23.408], [10.263, 3.732, 14.536], [6.397, 2.536, 17.994], [8.185, 0.744, 23.032], [5.303, 4.418, 17.717], [4.23, 5.992, 23.404], [8.189, 7.743, 23.035], [1.473, 7.743, 21.645], [2.936, 4.242, 23.035], [7.037, 2.496, 23.462], [6.72, 7.742, 21.647], [5.6, 2.495, 21.934], [7.039, 9.493, 23.461], [9.499, 0.602, 19.355], [9.848, 6.292, 14.983], [5.601, 9.493, 21.936], [3.411, 7.059, 17.443], [10.232, 2.511, 19.762], [0.35, 2.494, 21.932], [0.033, 4.785, 17.394], [8.187, 4.244, 23.034], [1.464, 0.743, 21.644], [1.163, 9.683, 16.962], [0.352, 5.995, 21.935], [5.181, 0.836, 17.897], [6.923, 5.903, 18.08], [4.195, 7.75, 21.454], [4.227, 2.494, 23.403], [8.182, -0.169, 13.742], [7.093, 9.458, 14.71], [7.704, 7.796, 14.658], [6.553, 4.044, 15.191], [1.928, 5.518, 15.456], [3.098, 9.433, 14.538], [2.577, 1.318, 13.223], [4.224, 8.373, 13.766], [9.134, 4.055, 13.18], [8.295, 6.091, 19.575], [0.021, 0.562, 17.662], [9.043, 7.606, 15.786], [5.478, 5.976, 19.751], [0.289, 5.009, 15.642], [3.973, 8.494, 12.001], [7.023, 9.98, 16.33], [7.572, 3.67, 13.793], [7.377, 1.512, 11.931], [9.212, 1.302, 15.502], [6.836, 2.546, 16.05], [7.748, 8.521, 11.861], [5.715, 9.278, 13.659]]}, "run_times": ["melt and quench of 2 cells with the learned potential PET-MAD, 64 runs (166 atoms): 2,185 to 6,612 s each on 4 vCPUs (AMD EPYC, Intel Xeon).", "r²SCAN relaxation, 128 runs (166 atoms): 106 to 1,053 s each on 16 vCPUs (AMD EPYC, Intel Xeon).", "HSE06 single point, 4 runs (166 atoms): 388 to 528 s each on 16 vCPUs (AMD EPYC)."]}